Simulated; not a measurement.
{"formula": "La2Cu2O2TeS", "space_group": "P4mm", "property": "point defect", "of": {"defect": "Mn on Cu's site"}, "method": {"name": "r²SCAN supercell at one k-point, searched from several starting structures in PBEsol, corrected for its size, and set against HSE06's band edges", "program": "VASP 6.6.1, with our DFT code for the band edges and the permittivity, and pydefect 0.10.1 for the correction", "known_error": "Twenty-nine levels of Ti to Cu, nearly all in tetrahedral semiconductors, were 0.2 eV from measured ones on average, but both in gaps of over 3.5 eV were 0.8 too high; formation energies were 0.5 eV off for Schottky and Frenkel pairs, nearly all in halides, and a like calculation of neutral oxygen vacancies was 0.8 eV off."}, "notes": ["Charges from +4 to −2 were calculated, in a supercell of 64 atoms whose images lie 11.5 Å apart. There, at one mean-value k-point, away from Γ, VASP relaxed 41 defect structures with PBEsol, and then, with r²SCAN, the best at each charge that the defect held. A relaxation stops, often at its first step in the second functional, once it is predicted to gain under 4 meV more in the first or 8 meV in the second, and that gain is counted. One that runs out of steps may have up to 50 meV left. The size correction (after Kumagai and Oba) uses a static permittivity of 17 to 23 by axis.", "Only the nearest neighbours are listed, so longer bonds may be left out.", "The remaining notes are on the crystal's structure and ground state.", "r²SCAN puts Cu's and Ag's filled d levels too high, so such a compound's gap is typically 0.6 to 1.1 eV too narrow, and can close.", "With spin–orbit coupling a gap in r²SCAN is usually too narrow, so it needn't be nearer the real one than the gap without."], "caution": "Some of these results are doubtful; see the notes after them.", "structure": {"cell": {"a": 4.075, "c": 9.011}, "sites": [["La", "1a", 0, 0, 0], ["La", "1b", 0.5, 0.5, 0.2725], ["Cu", "2c", 0.5, 0, 0.6798], ["O", "2c", 0.5, 0, 0.1371], ["Te", "1a", 0, 0, 0.488], ["S", "1b", 0.5, 0.5, 0.8194]], "relaxed_in": "r²SCAN", "starting_structure": "a calculated one from the Open Quantum Materials Database"}, "values": {"host_band_gap_eV": 2.3, "stable_charges": [1, 0, -1], "transition_levels": [{"charges": "+1/0", "above_valence_band_eV": 1.59, "below_conduction_band_eV": 0.72}, {"charges": "0/-1", "above_valence_band_eV": 1.99, "below_conduction_band_eV": 0.31}], "formation_energy_with_fermi_level_at_valence_band_top_eV": {"+1": 0.0, "0": 1.59, "-1": 3.58, "-2": 5.95}, "formation_energy_with_fermi_level_in_mid_gap_eV": 1.15, "growth_for_these_energies": {"favours_the_defect": "most", "chemical_potentials_from_elements_at_0_K_eV": {"Mn": -1.23, "Cu": 0.0}, "in_equilibrium_with": ["the phases into which the crystal would decompose, in its place", "elemental Cu", "solid Cu₇Te₄ from OQMD", "solid La₂O₂S from the Materials Project", "solid MnS from the Materials Project", "solid La₂O₂Te from the Materials Project"]}, "unpaired_electrons": {"+1": 5, "0": 4, "-1": 3}, "capture_of_a_carrier": {"charge_before": 0, "captures": "hole", "zero_phonon_line_eV": 1.59, "relaxation_energy_eV": 0.31, "mean_phonon_energy_meV": 27, "huang_rhys_factor": null, "classical_barrier_to_nonradiative_capture_eV": null, "emission_peak_if_radiative_eV": 1.28, "emission_width_at_300_K_eV": 0.31}}, "ground_state": {"method": "r²SCAN", "program": "our DFT code", "energy_above_hull_meV_per_atom": 25, "magnetic_order": "none"}, "notes_on_the_results": {"notes": ["Aligned by the mean electrostatic potential, HSE06's valence-band top lies 0.49 eV below r²SCAN's, and its conduction-band bottom 0.20 eV above r²SCAN's, whose gap is 1.62 eV with the supercell's settings. These values leave out spin–orbit coupling, which narrows the ground state's gap by 0.13 eV. Unless it is said below, a deep level stays put while those edges move, so its depth changes by that edge's shift.", "At a charge of +1, with five unpaired electrons and 91% of the atoms' spin on one Mn, it has 2 S at 2.42 Å, 2 Te at 2.66 Å and 4 Cu at 2.94 Å, where Cu had 2 S at 2.39 Å, 2 Te at 2.67 Å and 4 Cu at 2.88 Å. At a charge of 0, with four unpaired electrons and 94% of the atoms' spin on one Mn, it has 2 S at 2.40 to 2.44 Å, 2 Te at 2.69 to 2.78 Å and 4 Cu at 2.77 to 3.05 Å, where Cu had 2 S at 2.39 Å, 2 Te at 2.67 Å and 4 Cu at 2.88 Å. At a charge of −1, with three unpaired electrons and 89% of the atoms' spin on one Mn, it has 2 S at 2.37 to 2.44 Å, 4 Cu at 2.69 to 3.05 Å and 2 Te at 2.75 to 2.86 Å, where Cu had 2 S at 2.39 Å, 2 Te at 2.67 Å and 4 Cu at 2.88 Å, and lies 0.3 Å off the site.", "These energies put the crystal 25 meV per atom above its competing phases of other formulas, which is within the functional's error, so it is taken as level with them, which narrows the chemical potentials' range or fixes them.", "At a charge of 0 the defect can capture a hole from the valence-band top, which frees 1.59 eV. The atoms then move, by 2.5 amu^½ Å in mass-weighted distance, and give 0.31 eV to phonons, so the emission peaks at 1.28 eV. Of that relaxation, 0.14 eV is the correction for the cell's size, mostly for the ions' polarisation beyond it. The motion and its forces are only those within the cell. By the forces that set off that motion, the phonons' mean energy is 27 meV. That makes the band 0.21 eV wide at half its height in the cold, and 0.31 eV at 300 K. The classical barrier to capture and the Huang–Rhys factor are too sensitive to the small forces that were left on the initial structure to be given. Any error in HSE06's gap passes into these energies. Stiff modes rule the phonons' mean energy, so a Huang–Rhys factor made from it would be a lower bound. This isn't the light of a transition within Mn's own d or f shells, which wasn't calculated. In our tests in GaN, this method's emission peaks were 0.15 to 0.9 eV too low.", "Where Mn has a partly filled d or f shell, its levels are less sure, since r²SCAN misplaces such a shell. Much of the conduction-band bottom lies on La, whose 4f levels r²SCAN misplaces, so the defect's levels are less sure than usual.", "With the Fermi level at the valence-band top, the formation energy is 3.73 eV at a charge of +4 and 2.58 eV at +2. By these runs those charges are never stable, and in a larger cell the defect may not keep them.", "O₂ is taken as no richer than at 1000 K and 1 bar, and all else is at 0 K. Elemental Mn is taken as antiferromagnetic, body-centred cubic δ-Mn. That came out below α-Mn, the real form at room temperature, in the collinear magnetic orders that we calculated."]}, "run_times": {"this_property": ["Our DFT code, r²SCAN single point (8 atoms, 64 k-points): 10 s on 4 vCPUs (AMD EPYC).", "Our DFT code, HSE06 single point with band energies (8 atoms, 64 k-points, bands at 1 k-point): 45 s on 16 vCPUs (AMD EPYC).", "Our DFT code, r²SCAN single point with band energies (8 atoms, 128 k-points, bands at 4 k-points): 12 s on 4 vCPUs (AMD EPYC).", "Our DFT code, r²SCAN DFPT Γ-point phonons, permittivity and Born charges with their ground state (8 atoms, 100 k-points, 324-point k-mesh for the density and further k-points of its own for the field's response): 37 s on 16 vCPUs (AMD EPYC).", "pydefect, finite-size charge corrections, 42 runs: 2 to 3 s each on 4 vCPUs, summing to 95 s.", "Its runs, timed or not, include those on the perfect crystal, and any on an element, but not those behind its hull of competing phases."]}}